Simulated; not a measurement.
{"formula": "Sb", "space_group": "Pm-3m", "property": "Bader charges", "method": {"name": "r²SCAN+rVV10, with Bader's analysis of the density", "program": "our DFT code", "known_error": "In our tests on over 100 crystals, our DFT code's and VASP's mean charges of an element differed by 0.01 e in the median, and by about 0.3 e at most, in perchlorates, where our DFT code's match a calculation with all the electrons."}, "notes": ["A Bader charge is not an oxidation state: in a salt it's usually smaller, and in an alloy it also counts how the atoms share the space.", "Our own script averages the atoms' charges, and gives any maximum of the density on a bond between two like atoms of a non-metal or metalloid to those atoms.", "Electrons between the atoms, as in an electride, count as an atom's unless the density has a maximum there.", "The values leave out spin–orbit coupling.", "The remaining notes are on the crystal's structure and ground state.", "A measured crystal that otherwise matches it is reported with a distortion to a lower symmetry, which the calculated one lacks.", "A real form can lie above another if it is made at high pressure or temperature. DFT can also misrank two forms, as r²SCAN puts rutile above anatase, and hcp Co above bcc."], "caution": "The crystal's structure or ground state is in some doubt; see the notes after the results.", "values": {"mean_charges_e": {"Sb": 0.0}, "mean_basin_volumes_Å3": {"Sb": 29.0}}, "structure": {"cell": {"a": 3.072}, "sites": [["Sb", "1a", 0, 0, 0]], "relaxed_in": "r²SCAN+rVV10", "starting_structure": "a calculated one from the Materials Project"}, "ground_state": {"method": "r²SCAN+rVV10", "program": "our DFT code", "energy_above_hull_meV_per_atom": 46, "magnetic_order": "none"}, "notes_on_the_results": {"notes": ["The remaining notes are on the crystal's structure and ground state.", "Another structure of this formula, a measured one (COD 9009655) in space group R-3m, whose strongest bonds, judged by their lengths, form layers, lies 45 meV per atom below the crystal."]}, "run_times": {"this_property": ["Our DFT code, r²SCAN+rVV10 single point with Bader charges (1 atom, 6,750 k-points): 5 s on 4 vCPUs (AMD EPYC)."]}}